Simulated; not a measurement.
{"formula": "NaCl", "space_group": "Fm-3m", "property": "an insulator's onset of absorption, refractive index and limiting solar efficiency", "method": {"name": "an absorption spectrum, starting from the crystal as relaxed in r²SCAN", "program": "dft", "settings": {"gap": "G0W0", "wavelength": 589, "thickness": 500}, "run_in": "r²SCAN", "by_quantity": ["optical gap: r²SCAN with independent particles and G₀W₀'s gap, where absorption reaches 1 per μm", "band gap: G₀W₀ from r²SCAN", "birefringence: r²SCAN with independent particles and G₀W₀'s gap, at 589 nm; in size", "birefringence: r²SCAN with independent particles and G₀W₀'s gap, at long wavelengths; in size", "electronic permittivity: r²SCAN with independent particles and G₀W₀'s gap", "refractive index: r²SCAN with independent particles and G₀W₀'s gap, at 589 nm", "refractive index: r²SCAN with independent particles and G₀W₀'s gap, at long wavelengths"], "in_general": "Direct transitions are summed as independent particles, usually on r²SCAN's bands, and all are moved by one shift, to the chosen method's least direct gap. Excitons, local fields, phonons and spin–orbit coupling are left out. Abbe numbers are typically a quarter too high, and absorption near the edge is often only half the measured. The DFT code gives the shifted dielectric function and the gap's transitions, from few k-points, since it interpolates by k·p theory. Our own scripts work out the absorption, indices, Kane energy and a film's limiting efficiency under NREL's ASTM G173 spectrum.", "caveats": ["A shift to G₀W₀'s gap, with no excitons to draw the absorption back down, tends to make the index and its dispersion too low, most where the gap is wide."]}, "notes": ["A shift to G₀W₀'s gap, with no excitons to draw the absorption back down, tends to make the index and its dispersion too low, most where the gap is wide. Our tests of the index and the Abbe number were with HSE06's gap."], "structure": {"cell": {"a": 5.606}, "sites": [["Na", "4a", 0, 0, 0], ["Cl", "4b", 0.5, 0.5, 0.5]], "relaxed_in": "r²SCAN", "starting_structure": "a measured one from the Crystallography Open Database"}, "values": {"photon_energy_at_which_absorption_reaches_1_per_μm_in_eV": 8.62, "height_of_the_onset_of_absorption_above_the_band_gap_in_eV": 0.0, "Kane_energy_of_the_transition_across_the_least_direct_gap_in_eV": 9.37, "spread_of_the_onset_of_absorption_between_polarisations_in_eV": 0, "absorption_coefficient_at_589_nm_in_per_μm": 0, "limiting_solar_efficiency_of_a_film_500_nm_thick_in_%": 0, "refractive_index_at_589_nm": 1.52, "refractive_index_at_589_nm_if_that_lies_below_the_direct_gap": 1.52, "long-wave_refractive_index_by_independent_particles": 1.51, "electronic_permittivity_by_independent_particles": 2.28, "birefringence_at_589_nm": 0, "birefringence_at_589_nm_if_that_lies_below_the_direct_gap": 0, "long-wave_birefringence_by_independent_particles": 0, "Abbe_number": 72.5, "band_gap_by_G₀W₀_to_which_the_spectrum_is_moved_in_eV": 8.62}, "notes_on_the_results": {"notes": ["Optical spectrum by independent particles, in the DFT code with r²SCAN, without excitons, local fields, phonons or spin–orbit coupling. Every transition is moved up by 2.65 eV, which makes the least direct gap the same as in G₀W₀ from r²SCAN, 8.62 eV. That is also its band gap.", "The transition across r²SCAN's least direct gap, at Γ, is allowed: its Kane energy 2|p|²/m is 9.37 eV, as a mean over polarisations. That is summed over the 3 transitions within about 0.03 eV of the lowest.", "Averaged over polarisations, absorption reaches 1 per μm (10⁴ cm⁻¹) at 8.62 eV, which is at the band gap of 8.62 eV, and 10 per μm at 9.00 eV. At 589 nm (2.10 eV) there is none.", "Up to 16 eV, the mean ε₂ has peaks of 5.6 at 12.1 eV and 5.2 at 14.2 eV.", "With the ions held, the mean permittivity is 2.28 in the static limit, for a long-wave index of 1.51. At 589 nm the refractive index is 1.52. The index rises by 0.0072 from 656 to 486 nm, for an Abbe number of 72.5.", "So wide a gap takes little sunlight: a film 500 nm thick would have a limiting efficiency of 0.0%."]}, "run_times": {"this_calculation": ["G₀W₀@r²SCAN quasiparticle energies with their ground state, 6 runs (2 atoms): from 1 s (2×2×2 k-mesh, 108 bands, 100 eV screening cutoff) to 85 s (2×2×2 k-mesh, 1,478 bands, 600 eV screening cutoff) on 4 vCPUs (Intel Xeon), summing to 2.7 min.", "r²SCAN single point with band energies (2 atoms, 6×6×6 k-mesh, bands at 9 k-points): 3 s on 4 vCPUs (Intel Xeon).", "r²SCAN single point with independent-particle optics, 2 runs (2 atoms, 7×7×7 k-mesh): 2 s (1 k-point for the optics, 7 empty bands) and 7 s (10 empty bands) on 4 vCPUs (Intel Xeon).", "Together these used 11 vCPU-minutes."]}}